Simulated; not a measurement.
{"formula": "Y6ZnSn2", "space_group": "P-62m", "property": "relaxed structure and formation energy", "method": {"name": "r²SCAN", "program": "dft", "known_error": "On alloys and other crystals with few anions or none in our tests, it missed measured formation enthalpies by 0.05 eV per atom and volumes by 1.5% on average. Its competing phases and elements may have used any of our builds. Put on one zero, their energies agreed within 0.13 meV per atom in nine of ten, but about one magnetic run in fifty ended in another state."}, "notes": ["A learned potential took the relaxation's first steps, and DFT finished it. No distortion of lower symmetry was looked for, except any that an order of spins or orbitals brings, so the crystal may be unstable against one.", "The values with spin–orbit coupling rest on a further run, with no atom moved and the spins started along c. All the others leave it out.", "The hull is built from a list of measured and predicted phases of these elements, in the same method. Most of those were relaxed by a learned potential and then loosely by DFT, which in a few left the potential's cell as it was.", "In our tests the cohesive energies of 22 transition metals missed by 0.4 eV per atom on average, and a compound carries its elements' errors in proportion.", "The states at the Fermi level are averaged over about 0.1 eV.", "A label such as Y1 counts that element's sites, in the structure's order.", "The formation energy is relative to hcp Y (ferromagnetic in r²SCAN, unlike the real metal; the moments lower that metal by about 40 meV per Y atom), hcp Zn and grey Sn.", "Our list of phases has no other structure of this formula, so none was compared.", "r²SCAN puts grey tin, the reference for Sn, about 0.1 eV per atom too far below white tin, the metal (against the real difference in Mehl et al., arXiv:2010.07168). So a metal's formation energy can be about 0.1 eV too high for each Sn atom, as our fit to measured intermetallics also finds, with a wide scatter. That changes its energy above the hull only where elemental Sn is a competing phase.", "r²SCAN can give a metal moments that are too large, or that the real one lacks, and can choose the wrong order."], "structure": {"cell": {"a": 8.3, "c": 4.283}, "sites": [["Y", "3f", 0.4066, 0, 0], ["Y", "3g", 0.7519, 0, 0.5], ["Zn", "1a", 0, 0, 0], ["Sn", "2d", "1/3", "2/3", 0.5]], "relaxed_in": "r²SCAN", "before_relaxation": {"source": "a calculated one from the Alexandria database", "space_group": "P-62m", "cell": {"a": 8.303, "c": 4.291}, "sites": [["Y", "3f", 0.4062, 0, 0], ["Y", "3g", 0.7511, 0, 0.5], ["Zn", "1a", 0, 0, 0], ["Sn", "2d", "1/3", "2/3", 0.5]]}}, "values": {"formation_energy_eV_per_atom": -0.589, "energy_above_hull_meV_per_atom": 15, "cohesive_energy_eV_per_atom": 4.22, "band_gap_eV": 0.0, "states_at_fermi_level_per_eV_per_atom": 0.52, "unenhanced_sommerfeld_coefficient_mJ_per_K2_per_mol_of_atoms": 1.22, "density_g_per_cm3": 5.44, "volume_Å3_per_atom": 28.39, "magnetic_order": "ferromagnetic", "kind_of_order_is_decided_in_this_method": true, "net_moment_μB_per_formula_unit": 4.44, "formation_energy_with_spin_orbit_eV_per_atom": -0.59, "band_gap_with_spin_orbit_eV": 0.0, "states_at_fermi_level_with_spin_orbit_per_eV_per_atom": 0.52, "dimensions_of_bonding": 3, "is_polar": false, "nearest_neighbours_Å": {"Y–Zn": 2.97, "Y–Sn": 3.18}, "neighbours": {"Y1": "4 Sn at 3.31 Å, 1 Zn at 3.37 Å and 6 Y (2 at 3.58 and 4 at 3.64 Å)", "Y2": "2 Zn at 2.97 Å, 2 Sn at 3.18 Å and 8 Y (2 at 3.57, 2 at 3.58 and 4 at 3.64 Å)", "Zn": "9 Y (6 at 2.97 and 3 at 3.37 Å) [tricapped trigonal prism]", "Sn": "9 Y (3 at 3.18 and 6 at 3.31 Å)"}, "lowest_mixture_of_other_formulas": [{"formula": "Y5Sn3", "space_group": "P6_3/mcm", "share_of_atoms": 0.593, "formation_energy_eV_per_atom": -0.866, "structure_is_from": "the Materials Project"}, {"formula": "Y2Zn", "space_group": "Pnma", "share_of_atoms": 0.333, "formation_energy_eV_per_atom": -0.273, "structure_is_from": "OQMD"}, {"formula": "Y", "share_of_atoms": 0.074}], "energy_above_that_mixture_meV_per_atom": 15}, "run_times": {"relaxation_and_ground_state": ["The learned potential PET-MAD, first guess at the structure, which DFT may not use (9 atoms): 10 s on 4 vCPUs (Intel Xeon).", "r²SCAN single point, 7 runs (9 atoms): from 12 s (225 k-points, light settings) to 47 s (432 k-points, spin-polarised) on 4 vCPUs (AMD EPYC), summing to 2.8 min.", "r²SCAN single point, 4 runs (spin-polarised): from 12 s (9 atoms, 225 k-points, light settings) to 59 s (18 atoms, 180 k-points) on 16 vCPUs (AMD EPYC), summing to 1.9 min.", "r²SCAN relaxation, 2 runs (spin-polarised): 20 s (9 atoms, 225 k-points, 5 steps) and 63 s (18 atoms, 180 k-points, 4 steps) on 16 vCPUs (AMD EPYC).", "r²SCAN single point (9 atoms, 225 k-points, spin-polarised, light settings): 41 s on 16 vCPUs (AMD EPYC).", "r²SCAN single point with band energies (9 atoms, 432 k-points, bands at 98 k-points, spin-polarised): 15 s on 16 vCPUs (AMD EPYC).", "r²SCAN single point with density of states (9 atoms, 112 k-points, 896-point k-mesh for the density of states, spin-polarised): 24 s on 16 vCPUs (AMD EPYC).", "r²SCAN+SOC single point with density of states (9 atoms, 112 k-points, 896-point k-mesh for the density of states): 22 s on 16 vCPUs (AMD EPYC).", "Together these used 92 vCPU-minutes."]}}